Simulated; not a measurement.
{"formula": "NbZnAl", "space_group": "Imma", "property": "surface energy and work function", "of": {"face": "(0 1 1)", "terminations": ["Zn2Al, with Nb at 1.58 Å beneath it as cut", "Nb, with Al at 0.50 Å beneath it as cut"]}, "method": {"name": "r²SCAN on a slab", "program": "dft", "known_error": "In our r²SCAN tests, work functions were 0.2 eV too low on average and up to 0.7 (37 faces of 16 crystals), and five elements' mean surface energies within 21% of measurement; compounds' are untested."}, "notes": ["The surface stress is rough: in our test on one face of a metal, it went from 0.8 to 1.9 N/m with the mesh and the thickness.", "The cut breaks 27.5 Nb–Zn (2.97 to 2.98 Å), 13.7 Nb–Al (2.94 to 2.95 Å), 9.2 Zn–Al (2.52 Å), 4.6 Al–Al (2.57 Å) and 4.6 Nb–Nb (3.15 Å) bonds per nm², for the two new faces together.", "The slab's two sides differ, so its energy and stress are their means, and any pair of numbers is in the order of the terminations.", "The slab is bare and stoichiometric. A learned potential (PET-OMat) chose its cut and starting positions, from which r²SCAN relaxed it, with its middle held. A reconstruction may have been missed, and no other thickness was tried."], "structure": {"cell": {"a": 4.983, "b": 5.131, "c": 7.115}, "sites": [["Nb", "4e", 0, 0.25, 0.6286], ["Zn", "4c", 0.25, 0.25, 0.25], ["Al", "4a", 0, 0, 0]], "relaxed_in": "r²SCAN", "starting_structure": "a calculated one from the Alexandria database", "slab": {"atoms": 24, "thickness_A": 16.6, "surface_cell": {"a": 4.98, "b": 5.04, "gamma": 60.4}}}, "values": {"mean_surface_energy_J_per_m2": 2.01, "work_function_eV": [4.63, 4.01], "mean_tensile_surface_stress_averaged_over_directions_N_per_m": 2.0, "outer_atoms_move_out_from_slab_middle_A": [{"Zn": -0.04, "Al": 0.01}, {"Nb": -0.21}]}, "ground_state": {"method": "r²SCAN", "program": "dft", "energy_above_hull_meV_per_atom": 0, "magnetic_order": "none"}, "run_times": {"this_property": ["The learned potential PET-OMat, first guess at the structure, which DFT may not use (6 atoms): 18 s on 4 vCPUs (AMD EPYC).", "The learned potential PET-OMat, screening and relaxations of candidate slabs, 3 runs (at most 112 atoms): from 33 s (1 face) to 3.0 min (12 faces) on 16 vCPUs, summing to 4.3 min.", "r²SCAN relaxation in a fixed cell, 4 runs (cell with vacuum): from 17 s (24 atoms, 64 k-points, 5 steps) to 58 s (48 atoms, 36 k-points, 6 steps) on 16 vCPUs (AMD EPYC), summing to 2.6 min.", "r²SCAN single point, 6 runs: from 8 s (6 atoms, 2,299 k-points) to 54 s (48 atoms, 64 k-points, cell with vacuum) on 16 vCPUs, summing to 3.4 min.", "r²SCAN single point, 2 runs (6 atoms, 1,936 k-points): 57 s to 1.7 min each on 4 vCPUs (Intel Xeon).", "Together these used 3.0 vCPU-hours.", "These runs were for 4 cuts of its faces together."]}}